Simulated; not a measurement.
{"formula": "LaPtP", "space_group": "P6_3/mmc", "property": "band gap", "method": {"name": "HSE06, without phonons or spin–orbit coupling, but for the values that name the coupling", "program": "dft", "known_error": "In our tests HSE06 closed several narrow gaps, of up to 0.3 eV, and an optical one of 0.75 eV. A zero can also be false where the real crystal has a lower symmetry."}, "structure": {"cell": {"a": 4.236, "c": 16.38}, "sites": [["La", "2a", 0, 0, 0], ["La", "2b", 0, 0, 0.25], ["Pt", "4f", "1/3", "2/3", 0.1264], ["P", "4f", "1/3", "2/3", 0.6235]], "relaxed_in": "r²SCAN", "starting_structure": "a guess, made by putting other elements into another crystal's structure, and relaxing or resizing it with learned potentials"}, "values": {"band_gap_eV": 0.0, "band_gap_with_spin_orbit_eV": 0.0}, "ground_state": {"method": "r²SCAN", "program": "dft", "energy_above_hull_meV_per_atom": 0, "band_gap_eV": 0.0, "band_gap_with_spin_orbit_eV": 0.0, "magnetic_order": "none"}, "notes_on_the_results": {"notes": ["When HSE06 is made self-consistent with spin–orbit coupling, there is still no gap."]}, "run_times": {"this_property": ["HSE06 single point with band energies (12 atoms, 98 k-points, bands at 2 k-points): 37 s on 16 vCPUs (AMD EPYC).", "r²SCAN+SOC single point with band energies (12 atoms, 128 k-points, with a search for the band edges over many further k-points): 10 s on 16 vCPUs (AMD EPYC).", "HSE06+SOC single point with band energies (12 atoms, 98 k-points, bands at 2 k-points): 8.1 min on 32 vCPUs (Intel Xeon).", "Together these used 4.5 vCPU-hours."]}}